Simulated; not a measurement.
{"formula": "CaGaF6", "space_group": "Fm-3m", "property": "magnetic ground state among collinear orders", "method": {"name": "r²SCAN", "program": "dft", "known_error": "On oxides and halides that come out as metals without a U in our tests, it told rightly whether a magnet has a net moment or is an antiferromagnet in 25 of 44, and gave moments to 32 of 38 that have no magnetic order. Its competing phases and elements may have used any of our builds. Put on one zero, their energies agreed within 0.13 meV per atom in nine of ten, but about one magnetic run in fifty ended in another state."}, "notes": ["The moments are spins alone, and a site's is that within a sphere whose radius is about 0.4 of its atom's shortest bond.", "r²SCAN can give a metal moments that are too large, or that the real one lacks, and can choose the wrong order."], "caution": "Some of these results are doubtful; see the notes after them.", "values": {"magnetic_order": "ferromagnetic", "kind_of_order_is_decided_in_this_method": false, "net_moment_μB_per_formula_unit": 1.0, "magnetisation_T": 0.083, "site_moments_μB": {"F": 0.16}, "spin_polarisation_at_fermi_level_percent": -100, "whole_band_gap_of_the_insulating_spin_eV": 8.15, "list_of_orders": [{"order": "parallel spins", "energy_meV_per_magnetic_atom": 0}, {"order": "spins opposed in half of the F–F pairs at 3.17 Å", "energy_meV_per_magnetic_atom": 4.3}, {"order": "spins opposed in 2/3 of the F–F pairs at 3.17 Å (0.2 μB on only 2/3 of the F)", "energy_meV_per_magnetic_atom": 8.3}, {"order": "no moments", "energy_meV_per_magnetic_atom": 15.9}]}, "structure": {"cell": {"a": 8.245}, "sites": [["Ca", "4a", 0, 0, 0], ["Ga", "4b", 0.5, 0.5, 0.5], ["F", "24e", 0.2722, 0, 0]], "relaxed_in": "r²SCAN", "starting_structure": "a calculated one from the Alexandria database"}, "ground_state": {"method": "r²SCAN", "program": "dft", "energy_above_hull_meV_per_atom": 155}, "notes_on_the_results": {"notes": ["By their coarse meshes of k-points, the list's energies can be several meV off.", "The polarisation is averaged over about 0.1 eV, and is negative since it favours the minority spin.", "The magnetic order is undecided, since the lowest states are too close to rank with confidence. One of them has opposed spins and no net moment, and the values are for another.", "This is the lowest state found from 12 collinear starts. The list's distances and energies, per F, are from rougher runs with fewer k-points, on the structure relaxed from parallel spins. With the two compared states relaxed and with the full k-points, the best other state lies 3.2 meV per F higher.", "It is a half-metal, with its gap in the majority spin. The crystal's carriers and moments are those of holes in its anions' p bands. A functional without exact exchange spreads such holes too far, and so can a hybrid on the same symmetric structure. A real crystal would probably trap them, on single anions or in bonds between two, and not be a magnetic metal."]}}